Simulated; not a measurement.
{"series": "interstitial O beside site 161 in a stack of SiO₂ on Si(110), and in stacks of the same bonding, by the channel's share of Ge", "what_changes": "the channel's share of Ge", "about": "These values are gathered from the members' own records, and the series may have further members that aren't given here. A pair of members is compared in the methods that have both. The methods disagree on it if two put it in opposite orders, each by more than any stated margin, and it's otherwise too close to tell if one is within that margin. Signs are counted likewise. A percentage is null where the mean size is within the margin. Agreement between methods doesn't show that they're right.", "quantities": [{"quantity": "the formation energy of charge 0, in eV, with atoms exchanged with their elements", "methods_and_checks": ["Plane-wave PAW DFT, with waves that fade out about a cutoff of 510 eV and end at 561, the one k-point (¼, ¼, ¼) and 0.01 eV of Gaussian smearing. The meta-GGA r²SCAN and the screened hybrid HSE06 each relaxed all the atoms, at a fixed lattice. Each cell is a periodic stack of 200 to 350 atoms or so, and a charge's images are corrected for in a model of layered dielectrics. Each charge has the lowest form that a search found near that site with the charge kept at the defect. Where a level lies outside the stack's gap, one of its charges is only metastable, and may lie several eV over a form that gives its carrier to the bands. A layer's band edges are calculated apart, in the same functional on a k-mesh, and lined up by the potential at its inner atoms. They are the bulk material's, and lack a thin layer's confinement, though a monolayer's are those of the lone sheet. A crystal's have r²SCAN's shift from spin–orbit coupling, which nothing else has, and a glass's lie in the tails of its bands. Against 10 measured levels of dangling bonds at Si and SiC under SiO₂, HSE06 was 0.58 eV off on average (28% of the gap). That failed our check, as it did no better between like cases than predicting no change. On Si its +1/0 levels were on average 0.31 eV too low (28%), and its 0/−1 levels 0.13 eV too high (12%). On SiC those of a C adatom over a second-layer C, which may not be the measured centre, were 2.01 eV too high (62%). Against 46 measured levels of main-group defects in bulk crystals, placed in the middle of such stacks' channels, HSE06 gave a value for 43, and was 0.13 eV off on average (7% of the gap). That missed our marks, but beat predicting no change between like cases. Against 24 measured levels of transition metals placed likewise, HSE06 was 0.18 eV off on average (13% of the gap). That passed our check. Against 9 measured levels in insulators, which are less surely assigned, HSE06 gave a value for 7, and was 0.54 eV off on average (8% of the insulator's calculated gap), mostly too low. That missed our marks, but beat predicting no change between like cases. Against 36 measured valence offsets at insulators, HSE06 was 0.73 eV off on average (36% of their size), mostly too low. That missed our marks, but beat predicting no change between like cases. HSE06's isotropic hyperfine couplings were a median of 22% from 9 measured ones. That missed our marks, but beat predicting no change between like cases."], "members": [{"member": "0%: interstitial O, 0.3 Å into the amorphous SiO₂ from interface 1, Si(110) under SiO₂ (started beside O161), from the valence edge of Si", "note": "In HSE06's charge 0 the added atom has pushed one of the stack's own over 2 Å away. The place given is the added atom's, and the trap may lie several Å from it.", "HSE06": -3.36, "HISS": -3.67, "r²SCAN": -3.54}, {"member": "25%: interstitial O, 0.3 Å into the amorphous SiO₂ from interface 1, strained Si₀.₇₅Ge₀.₂₅(110) under SiO₂ (started beside O161), from the valence edge of Si₀.₇₅Ge₀.₂₅", "note": "In HSE06's charge 0 the added atom has pushed one of the stack's own over 2 Å away. The place given is the added atom's, and the trap may lie several Å from it.", "HSE06": -3.33, "HISS": -3.64, "r²SCAN": -3.51}], "agreement": {"margin": 0.05, "all methods": {"on_each_member's_sign": {"agree": 2, "disagree": 0}, "on_each_pair's_order": {"agree": 0, "disagree": 0, "too_close_to_tell": 1}}, "HISS against HSE06": {"on_each_member's_sign": {"agree": 2, "disagree": 0}, "on_each_pair's_order": {"agree": 0, "disagree": 0, "too_close_to_tell": 1}, "mean_difference": -0.31, "mean_absolute_difference_as_percent_of_the_mean_size": 9.3, "mean_absolute_difference_in_changes_between_members_as_percent_of_their_mean_size": null}, "r²SCAN against HSE06": {"on_each_member's_sign": {"agree": 2, "disagree": 0}, "on_each_pair's_order": {"agree": 0, "disagree": 0, "too_close_to_tell": 1}, "mean_difference": -0.18, "mean_absolute_difference_as_percent_of_the_mean_size": 5.4, "mean_absolute_difference_in_changes_between_members_as_percent_of_their_mean_size": null}}}]}